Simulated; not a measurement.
{"formula": "PrNiGa2", "space_group": "Cmmm", "property": "electron–phonon coupling and superconductivity", "method": {"name": "Harmonic phonons and their coupling to the electrons by linear response in r²SCAN, without spin–orbit coupling, and then the isotropic Eliashberg equations, with an assumed μ* of 0.13, the conventional value (arXiv:cond-mat/9604124), which we take at the phonons' root mean square energy", "program": "our DFT code", "known_error": "In our tests on 39 superconductors it gave 0.3 to 5.5 times the measured transition temperature, and typically 1.3 times, on 20 its λ was typically 1.5 times the value inferred from experiment, and a few metals that hardly superconduct, or don't, got transitions of up to 12 K, but no crystal in those tests has 4f moments."}, "notes": ["The mesh of phonons stands for a supercell 13 Å wide. The electrons' smearing of 0.4 eV, with which the phonons were calculated, can hide a weak charge-density wave. For the sums over the Fermi surface, the phonons and their coupling were interpolated onto a much denser mesh.", "The 4f moments of Pr, which would break the pairs and could remove any transition, are left out.", "In our test, V and two compounds of Ni got three to five times their measured transitions, and other crystals that are rich in V, Cr or Ni may too.", "Our own script gets the gap at 0 K, which is Δ and not 2Δ, from the isotropic transition by Mitrović's fit, the coherence length from that gap, and the penetration depth from λ and the plasma energy, as means over directions for a crystal without defects.", "The remaining notes are on the crystal's structure and ground state.", "Pr is calculated as trivalent, with its 4f electrons held in the core, so their moment and levels are left out. Its PAW file is pslibrary's, regenerated with an added f projector that was set by agreement with VASP."], "caution": "The crystal's structure or ground state is in some doubt; see the notes after the results.", "structure": {"cell": {"a": 4.2, "b": 17.452, "c": 4.185}, "sites": [["Pr", "4i", 0, 0.3581, 0], ["Ni", "4j", 0, 0.0719, 0.5], ["Ga", "2a", 0, 0, 0], ["Ga", "2c", 0.5, 0, 0.5], ["Ga", "4j", 0, 0.209, 0.5]], "relaxed_in": "r²SCAN", "starting_structure": "a calculated one from the Materials Project"}, "values": {"electron_phonon_coupling_lambda": 0.64, "lambda_by_the_element_that_moves": {"Pr": 0.24, "Ni": 0.09, "Ga": 0.31}, "three_lowest_branches_share_of_lambda_percent": 37, "most_strongly_coupled_share_of_the_zone_that_gives_half_of_lambda_percent": 41, "superconducting_temperature_without_4f_moments_K": 2.4, "superconducting_temperature_at_other_mu_star_without_4f_moments_K": {"0.10": 3.5, "0.16": 1.6}, "superconducting_temperature_anisotropic_without_4f_moments_K": 3.1, "superconducting_temperature_by_mcmillans_formula_without_4f_moments_K": 2.7, "superconducting_temperature_by_allen_and_dynes_formula_without_4f_moments_K": 2.8, "superconducting_gap_without_4f_moments_meV": 0.38, "gap_spread_without_4f_moments_percent": 91, "london_penetration_depth_without_4f_moments_nm": 57, "coherence_length_without_4f_moments_nm": 170, "sommerfeld_coefficient_with_phonon_enhancement_mJ_per_K2_per_mol_of_formula_units": 9.2, "states_of_both_spins_at_fermi_level_per_eV_per_atom": 0.59, "plasma_energy_eV": 4.4, "root_mean_square_fermi_speed_1e6_m_per_s": 0.49, "coupling_weighted_logarithmic_mean_phonon_energy_meV": 12, "coupling_weighted_root_mean_square_phonon_energy_meV": 14, "lambda_times_mean_square_phonon_energy_meV2": 130, "phonon_energy_below_which_half_of_lambda_lies_meV": 12, "highest_phonon_energy_meV": 36}, "ground_state": {"method": "r²SCAN", "program": "our DFT code", "energy_above_hull_meV_per_atom": 0, "magnetic_order_without_4f_moments": "none"}, "notes_on_the_results": {"notes": ["The anisotropic transition temperature is from equations that let the gap vary over the Fermi surface, and follow the density of states away from the Fermi level. At a quarter of that temperature, the middle 90% of the states at the Fermi level have gaps of 0.23 to 0.61 meV, a spread of 91% of their mean.", "With an eighth of the points on the mesh for the Fermi surface, λ comes out within 1%, and the transition within 0.1 K. The full mesh's density of states is within 3% of the converged one. The phonons' own mesh wasn't refined. The phonons were calculated directly at none of the wavevectors that would double the primitive cell, so an instability there could be missed.", "The remaining notes are on the crystal's structure and ground state.", "Learned potentials relaxed some other structures of this formula and put them higher, and DFT didn't calculate them, so one may still be lower."]}, "run_times": {"this_property": ["Our DFT code, r²SCAN single point, 2 runs (8 atoms): 9 s (64 k-points) and 30 s (540 k-points) on 4 vCPUs (Intel Xeon).", "Our DFT code, r²SCAN relaxation (8 atoms, 280 k-points, 2 steps): 9 s on 16 vCPUs (Intel Xeon).", "Our DFT code, r²SCAN DFPT electron–phonon coupling with its ground state, Boltzmann resistivity and Eliashberg equations (8 atoms, 405 k-points, 15-point q-mesh, 7,680-point fine k- and q-mesh): 38 min on 60 vCPUs (Intel Xeon).", "Together these used 38 vCPU-hours."]}}